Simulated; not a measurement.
{"formula": "Y2Ru3Ga5", "space_group": "Ibam", "property": "relaxed structure and formation energy", "method": {"name": "r²SCAN", "program": "dft", "known_error": "On alloys and other crystals with few anions or none in our tests, it missed measured formation enthalpies by 0.05 eV per atom and volumes by 1.5% on average. Its competing phases and elements may have used any of our builds. Put on one zero, their energies agreed within 0.13 meV per atom in nine of ten, but about one magnetic run in fifty ended in another state."}, "notes": ["A learned potential took the relaxation's first steps, and DFT finished it. No distortion of lower symmetry was looked for, except any that an order of spins or orbitals brings, so the crystal may be unstable against one.", "The hull is built from a list of measured and predicted phases of these elements, in the same method. Most of those were relaxed by a learned potential and then loosely by DFT, which in a few left the potential's cell as it was.", "In our tests the cohesive energies of 22 transition metals missed by 0.4 eV per atom on average, and a compound carries its elements' errors in proportion.", "The states at the Fermi level are averaged over about 0.1 eV.", "A label such as Ru1 counts that element's sites, in the structure's order.", "The formation energy is relative to hcp Y (ferromagnetic in r²SCAN, unlike the real metal; the moments lower that metal by about 40 meV per Y atom), hcp Ru and α-Ga.", "Our list of phases has no other structure of this formula, so none was compared.", "The calculation leaves out spin–orbit coupling, which is strong on Ru, and can change or remove the moments, and with them the order and any gap.", "r²SCAN can give a metal moments that are too large, or that the real one lacks, and can choose the wrong order."], "caution": "Some of these results are doubtful; see the notes after them.", "values": {"formation_energy_eV_per_atom": -0.585, "energy_above_hull_meV_per_atom": 11, "cohesive_energy_eV_per_atom": 4.72, "band_gap_eV": 0.0, "states_at_fermi_level_per_eV_per_atom": 0.57, "unenhanced_sommerfeld_coefficient_mJ_per_K2_per_mol_of_atoms": 1.35, "density_g_per_cm3": 7.78, "volume_Å3_per_atom": 17.7, "magnetic_order": "ferromagnetic", "kind_of_order_is_decided_in_this_method": false, "net_moment_μB_per_formula_unit": 0.47, "dimensions_of_bonding": 3, "is_polar": false, "nearest_neighbours_Å": {"Ru–Ga": 2.46, "Y–Ru": 2.95}, "neighbours": {"Y": "6 Ru at 2.95 to 3.51 Å and 10 Ga at 3.05 to 3.53 Å", "Ru1": "6 Ga (4 at 2.54 and 2 at 2.59 Å) and 2 Ru at 2.84 Å", "Ru2": "5 Ga (1 at 2.46, 2 at 2.49 and 2 at 2.53 Å), 4 Y (1 at 2.95, 2 at 3.20 and 1 at 3.25 Å) and 2 Ru at 3.19 Å", "Ga1": "4 Ru at 2.53 Å, 2 Ga at 2.84 Å and 4 Y at 3.22 Å", "Ga2": "3 Ru (2 at 2.49 and 1 at 2.59 Å), 4 Ga (2 at 2.74 and 2 at 2.84 Å) and 4 Y (2 at 3.07 and 2 at 3.31 Å)", "Ga3": "3 Ru (1 at 2.46 and 2 at 2.54 Å), 2 Ga at 2.74 Å and 4 Y (2 at 3.05, 1 at 3.06 and 1 at 3.53 Å)"}, "shortest_distances_of_other_pairs_Å": {"Y–Y": 3.97}, "lowest_mixture_of_other_formulas": [{"formula": "Y8Ru11Ga21", "space_group": "C222", "share_of_atoms": 0.444, "formation_energy_eV_per_atom": -0.613, "structure_is_by_analogy": true}, {"formula": "Y2Ru5Ga9", "space_group": "I4/mmm", "share_of_atoms": 0.356, "formation_energy_eV_per_atom": -0.569, "structure_is_by_analogy": true}, {"formula": "YRuGa", "space_group": "Pnma", "share_of_atoms": 0.2, "formation_energy_eV_per_atom": -0.606, "structure_is_from": "OQMD"}], "energy_above_that_mixture_meV_per_atom": 11}, "structure": {"cell": {"a": 9.674, "b": 12.897, "c": 5.676}, "sites": [["Y", "8j", 0.2286, 0.3562, 0], ["Ru", "4a", 0, 0, 0.25], ["Ru", "8j", 0.0757, 0.6517, 0], ["Ga", "4b", 0.5, 0, 0.25], ["Ga", "8g", 0, 0.2006, 0.25], ["Ga", "8j", 0.1861, 0.0847, 0]], "relaxed_in": "r²SCAN", "before_relaxation": {"source": "a calculated one from the Open Quantum Materials Database", "space_group": "Ibam", "cell": {"a": 9.71, "b": 13.018, "c": 5.717}, "sites": [["Y", "8j", 0.2285, 0.3543, 0], ["Ru", "4a", 0, 0, 0.25], ["Ru", "8j", 0.0752, 0.6529, 0], ["Ga", "4b", 0.5, 0, 0.25], ["Ga", "8g", 0, 0.1993, 0.25], ["Ga", "8j", 0.1881, 0.0818, 0]]}}, "notes_on_the_results": {"notes": ["The relaxed crystal is itself among the listed phases, one from OQMD.", "The magnetic order is undecided, since the lowest states are too close to rank with confidence."]}, "run_times": {"relaxation_and_ground_state": ["The learned potential PET-MAD, first guess at the structure, which DFT may not use (20 atoms): 11 s on 4 vCPUs (Intel Xeon).", "r²SCAN single point, 5 runs: from 31 s (20 atoms, 96 k-points, light settings) to 95 s (40 atoms, 48 k-points, spin-polarised, light settings) on 4 vCPUs (Intel Xeon), summing to 4.0 min.", "r²SCAN single point (40 atoms, 48 k-points, spin-polarised, light settings): 4 s on one H100 GPU.", "r²SCAN single point, 3 runs (spin-polarised): from 36 s (20 atoms, 324 k-points) to 2.8 min (40 atoms, 162 k-points) on 16 vCPUs (AMD EPYC), summing to 4.2 min.", "r²SCAN relaxation (20 atoms, 135 k-points, spin-polarised, 7 steps): 65 s on 16 vCPUs (AMD EPYC).", "r²SCAN single point, 2 runs (spin-polarised, light settings): 3.6 min (40 atoms, 48 k-points) and 4.2 min (20 atoms, 96 k-points) on 4 vCPUs (Intel Xeon 6975P-C).", "r²SCAN single point (40 atoms, 64 k-points, spin-polarised, light settings): 60 s on one H100 GPU.", "r²SCAN single point, 2 runs (spin-polarised, light settings): 94 s (40 atoms, 48 k-points) and 13 min (80 atoms, 32 k-points) on 16 vCPUs (AMD EPYC).", "r²SCAN single point with band energies (20 atoms, 324 k-points, bands at 125 k-points, spin-polarised): 5 s on one H100 GPU.", "Together these used 6.1 vCPU-hours and 68 s of an H100."]}}